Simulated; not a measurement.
{"formula": "Li2HgGa2Cl6", "space_group": "P-1", "property": "Bader charges", "method": {"name": "r²SCAN+rVV10, with Bader's analysis of the density", "program": "our DFT code", "known_error": "In our tests on over 100 crystals, our DFT code's and VASP's mean charges of an element differed by 0.01 e in the median, and by about 0.3 e at most, in perchlorates, where our DFT code's match a calculation with all the electrons."}, "notes": ["Sites are numbered by element in the order of the structure's list, and are given only where an element's atoms differ by 0.05 e or more.", "A Bader charge is not an oxidation state: in a salt it's usually smaller, and in an alloy it also counts how the atoms share the space.", "Our own script averages the atoms' charges, and gives any maximum of the density on a bond between two like atoms of a non-metal or metalloid to those atoms.", "The values leave out spin–orbit coupling.", "The remaining notes are on the crystal's structure and ground state.", "The gap of a halide in r²SCAN+rVV10 is typically 25 to 35% too narrow, by our tests."], "structure": {"cell": {"a": 6.266, "b": 6.406, "c": 8.587, "alpha": 68.73, "beta": 73.68, "gamma": 73.73}, "sites": [["Li", "2i", 0.172, 0.2925, 0.1428], ["Hg", "1a", 0, 0, 0], ["Ga", "2i", 0.4693, 0.5866, 0.3557], ["Cl", "2i", 0.1673, 0.5248, 0.3055], ["Cl", "2i", 0.2545, 0.5386, 0.8488], ["Cl", "2i", 0.4425, 0.9657, 0.2606]], "relaxed_in": "r²SCAN+rVV10", "starting_structure": "a calculated one from the Alexandria database"}, "values": {"mean_charges_e": {"Li": 0.91, "Hg": -0.01, "Ga": 1.16, "Cl": -0.69}, "charges_of_unlike_sites_e": {"Cl1": -0.67, "Cl2": -0.72, "Cl3": -0.68}, "mean_basin_volumes_Å3": {"Li": 4.0, "Hg": 39.5, "Ga": 15.9, "Cl": 33.4}}, "ground_state": {"method": "r²SCAN+rVV10", "program": "our DFT code", "energy_above_hull_meV_per_atom": 109, "magnetic_order": "none"}, "notes_on_the_results": {"notes": ["The basins leave out 7% of the cell, where the density is under 0.001 electrons per bohr³."]}, "run_times": {"this_property": ["Our DFT code, r²SCAN+rVV10 single point with Bader charges (11 atoms, 144 k-points): 20 s on 16 vCPUs (Intel Xeon)."]}}